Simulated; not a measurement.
{"material": "amorphous Mg₅₆Cu₂₃P₂₁", "nominal_atomic_percent": {"Cu": 23.0, "Mg": 56.0, "P": 21.0}, "how_its_cells_were_made": "The learned potential PET-MAD-S 1.6 cooled 6 melts of about 100 atoms (starting temperature 1300 to 1500 K) at 14 to 17 K/ps, with its pressure corrected to DFT's, to 45% of their starting temperature, and then to 300 K in a few ps. VASP, in r²SCAN at one k-point, without spin, then relaxed each glass's atoms and volume at 0 K. So fast a quench leaves more disorder than a real glass has, and the composition may really crystallise or unmix.", "caution": "Some of these results are doubtful; see the notes after them.", "cells": 6, "density": {"method": "The volume that VASP's r²SCAN gave after the learned potential's quench.", "known_error": "Against 31 measured amorphous metals it was 3% high on average, and its root-mean-square error in a change was 9%.", "g_per_cm3": 3.12}, "resistivity": {"method": "Calculated by the Kubo–Greenwood formula, in r²SCAN without spin, by our plane-wave PAW DFT code, at 500 eV on a shifted 3×3×3 mesh. The formula's delta function is broadened to a half-width of 0.1 eV at 1/e of its height. The cells' conductivities are averaged over the axes and then over the cells. The structure is VASP's relaxed one, with no thermal motion, so the temperature enters only by the Fermi function. Spin–orbit coupling, localisation beyond the cell, and a real sample's impurities, voids and surfaces are left out.", "known_error": "It narrowly missed our bar on 93 measured amorphous metals with under 40% of Mn, Fe and Co. It was about 10% low on average, and the root-mean-square error of the logarithm was 26% (32% among films), against 53% for one constant. By a split made afterwards, the 71 that are based on transition metals give 21% against 28%, with 83% of clearly different pairs in the right order, where our bar is 85%. All ten that measure over 300 µΩ cm came out at 0.4 to 0.7 of that. Only one of the 93 held nitrogen, and none was a boride or phosphide of an early transition metal.", "numerical_tests": "In tests on other cells, a 4×4×4 mesh moved seven resistivities by −2 to +7%. In PBEsol, 200 atoms moved three glasses' by about 1%, and raised a better conductor's by 19%. Our own sum on VASP's matrix elements agreed within 3% in three cells, in r²SCAN and PBEsol.", "cautions": ["Some of these results are doubtful; see the notes after them."], "at_300_k_microohm_cm": 372.0, "its_standard_error_over_the_cells": 30.0, "by_cell_microohm_cm": {"1": 485.0, "2": 407.0, "3": 339.0, "4": 452.0, "5": 287.0, "6": 339.0}, "at_other_broadenings_microohm_cm": {"0.05 eV": 494.0, "0.2 eV": 361.0, "0.4 eV": 333.0}, "notes_on_the_results": {"cautions": ["In cells 1, 3, 4, 5 and 6, the program found no broadening at which the conductivity is level at 300 K.", "Halving or doubling the broadening changes it by over a fifth, so it isn't converged.", "The ten checked alloys that were calculated at over 200 µΩ cm came out at 0.5 to 1.4 of their measured values, and mostly too low."]}}, "thermal_conductivity": {"method": "The electrons' part is from the same Kubo–Greenwood sums, in r²SCAN without spin, by our plane-wave PAW DFT code. The vibrations' part is by the harmonic theory of Allen and Feldman, in r²SCAN without spin, by our plane-wave PAW DFT code. That relaxed the atoms of cells 1 and 2 again, and found the force constants by perturbation theory, at 500 eV and Γ with the levels smeared by 0.2 eV. They were interpolated to 4×4×4 wavevectors, and the theory's delta function was given a standard deviation of 0.64 meV. The structure is frozen at every temperature. Anharmonicity and the long free paths of sound waves are left out.", "known_error": "It failed our check on 17 totals from laboratories, with a root-mean-square error of the logarithm of 44%, against 42% for a guess from one resistivity for all. Without one paper's three Fe–Sn films, whose values are indirect, those are 27 and 39%. By a split made afterwards, the seven non-magnetic ones, all bulk glasses of Zr or Pd, give 9 and 15%, but are too few to judge by. The electrons' part has the resistivity's error. In five non-magnetic glasses the vibrations' part was 0.4 to 0.8 of what the measured total leaves after the Wiedemann–Franz law. Only room temperature was compared.", "cautions": ["Some of these results are doubtful; see the notes after them."], "total_at_300_k_w_per_m_k": 2.47, "electrons_part_at_300_k_w_per_m_k": 1.9, "their_lorenz_number_v2_per_k2": 2.35e-08, "vibrations_part_at_300_k_w_per_m_k": 0.57, "total_by_temperature_w_per_m_k": {"100 K": 1.06, "150 K": 1.47, "200 K": 1.83, "250 K": 2.15, "300 K": 2.47, "400 K": 3.1, "500 K": 3.74, "600 K": 4.4}, "notes_on_the_results": {"cautions": ["Halving or doubling the broadening changes the electrons' part by over a fifth, so it isn't converged."]}}, "thermopower": {"method": "The same Kubo–Greenwood sums, in r²SCAN without spin, by our plane-wave PAW DFT code.", "known_error": "It isn't converged in the mesh or the broadening, and halving or doubling that flipped its sign in about a third of 270 alloys. In three papers' nine glasses, eight of them based on Ca or Ga, its sign was right, and its root-mean-square error was 4 µV/K, against 6 for guessing zero. It didn't follow their changes with composition.", "at_300_k_microvolt_per_k": 11.4, "its_standard_error_over_the_cells": 6.0, "at_other_broadenings_microvolt_per_k": {"0.05 eV": 12.6, "0.2 eV": 4.2}}, "density_of_states": {"method": "Our sums over the same levels, in r²SCAN without spin, by our plane-wave PAW DFT code, each broadened by exp(−x²/s²) with s = 0.15 eV, and counting both spins.", "known_error": "It wasn't checked against measurements. A measured Sommerfeld coefficient is larger than the bare one, by the electrons' coupling to vibrations and spins.", "at_the_fermi_level_per_ev_and_atom": 0.21, "bare_sommerfeld_coefficient_mj_per_k2_and_mole_of_atoms": 0.48, "by_depth_below_the_fermi_level_per_ev_and_atom": {"0.5 eV": 0.23, "1 eV": 0.26, "1.5 eV": 0.3, "2 eV": 0.53, "2.5 eV": 1.2, "3 eV": 1.5, "3.5 eV": 1.5, "4 eV": 1.09, "4.5 eV": 0.58, "5 eV": 0.42, "5.5 eV": 0.36, "6 eV": 0.18, "6.5 eV": 0.1, "7 eV": 0.07, "7.5 eV": 0.04, "8 eV": 0.02}}, "thermodynamics": {"method": "Our harmonic sums over the modes of cells 1 and 2, in r²SCAN without spin, by our plane-wave PAW DFT code, at constant volume and with no part for electrons or spins.", "known_error": "They weren't checked against measurements. They leave out anharmonicity, expansion, the glass transition and the configurational entropy.", "heat_capacity_j_per_g_k": {"100 K": 0.39, "150 K": 0.523, "200 K": 0.594, "250 K": 0.633, "300 K": 0.657, "400 K": 0.682, "500 K": 0.695, "600 K": 0.702}, "vibrational_entropy_at_300_k_j_per_k_and_mole_of_atoms": 30.3, "zero_point_energy_mev_per_atom": 37.3}, "notes_on_the_results": {"caution": ["Some or all of this alloy's cells have partly unmixed, into domains about as wide as a cell. So the values can depend on the cell's size, and needn't be a uniform glass's."]}, "run_times": ["r²SCAN ground state and Kubo–Greenwood sums in our DFT code, 6 runs (100 atoms): 177 to 215 s each on 16 vCPUs (AMD EPYC).", "r²SCAN relaxation, perturbation theory and Allen–Feldman sums in our DFT code, 2 runs (100 atoms): 713 to 734 s each on 16 vCPUs (AMD EPYC)."]}